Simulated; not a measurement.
{"formula": "Fe3RhN", "space_group": "Pm-3m", "property": "relaxed structure and formation energy", "method": {"name": "r²SCAN", "program": "dft", "known_error": "On magnetic metals in our tests, it missed measured formation enthalpies by 0.08 eV per atom and volumes by 2% on average. Its competing phases and elements may have used one too. Put on one zero, their energies agreed within 0.13 meV per atom in nine of ten, but about one magnetic run in fifty ended in another state."}, "notes": ["A learned potential took the relaxation's first steps, and DFT finished it. No distortion of lower symmetry was looked for, except any that an order of spins or orbitals brings, so the crystal may be unstable against one.", "The hull is built from a list of measured and predicted phases of these elements, in the same method. Most of those were relaxed by a learned potential and then loosely by DFT, which in a few left the potential's cell as it was.", "In our tests the cohesive energies of 22 transition metals missed by 0.4 eV per atom on average, and a compound carries its elements' errors in proportion.", "The states at the Fermi level are averaged over about 0.1 eV.", "The formation energy is relative to ferromagnetic bcc Fe, fcc Rh and N₂ molecules.", "Our list of phases has no other structure of this formula, so none was compared.", "The calculation leaves out spin–orbit coupling, which is strong on Rh, and can change or remove the moments, and with them the order and any gap.", "r²SCAN can give a metal moments that are too large, or that the real one lacks, and can choose the wrong order."], "caution": "Some of these results are doubtful; see the notes after them.", "values": {"formation_energy_eV_per_atom": -0.136, "energy_above_hull_meV_per_atom": 42, "cohesive_energy_eV_per_atom": 4.98, "band_gap_eV": 0.0, "states_at_fermi_level_per_eV_per_atom": 0.61, "unenhanced_sommerfeld_coefficient_mJ_per_K2_per_mol_of_atoms": 1.45, "density_g_per_cm3": 8.36, "volume_Å3_per_atom": 11.3, "magnetic_order": "ferromagnetic", "kind_of_order_is_decided_in_this_method": true, "net_moment_μB_per_formula_unit": 9.61, "dimensions_of_bonding": 3, "is_polar": false, "nearest_neighbours_Å": {"Fe–N": 1.92, "Fe–Rh": 2.71}, "neighbours": {"Fe": "2 N at 1.92 Å (180° apart), 8 Fe at 2.71 Å and 4 Rh at 2.71 Å", "Rh": "12 Fe at 2.71 Å [cuboctahedron]", "N": "6 Fe at 1.92 Å [NFe₆ octahedron]"}, "shortest_distances_of_other_pairs_Å": {"Rh–Rh": 3.84}, "lowest_mixture_of_other_formulas": [{"formula": "FeN", "space_group": "F-43m", "share_of_atoms": 0.4, "formation_energy_eV_per_atom": -0.15, "structure_is_from": "the Materials Project"}, {"formula": "Fe5Rh3", "space_group": "Cmmm", "share_of_atoms": 0.4, "formation_energy_eV_per_atom": -0.212, "structure_is_from": "Alexandria"}, {"formula": "Fe3Rh", "space_group": "P4/mmm", "share_of_atoms": 0.2, "formation_energy_eV_per_atom": -0.165, "structure_is_from": "Alexandria"}], "energy_above_that_mixture_meV_per_atom": 42}, "measured": ["The measured net moment is 8.3 μB per formula unit, from the saturation magnetisation (Houben and co-authors).", "The measured Curie temperature is 505 K (quoted by Bocarsly et al., Chemistry of Materials, 2017).", "A measured moment includes the orbital part, which a calculation without spin–orbit coupling leaves out.", "Measured: net moment 1.66 μB/atom (from the saturation magnetisation).", "Measured: saturation moment per atom 1.66 μB (powder, saturation magnetisation)."], "structure": {"cell": {"a": 3.837}, "sites": [["Fe", "3c", 0, 0.5, 0.5], ["Rh", "1a", 0, 0, 0], ["N", "1b", 0.5, 0.5, 0.5]], "relaxed_in": "r²SCAN", "before_relaxation": {"source": "a calculated one from the Materials Project", "space_group": "Pm-3m", "cell": {"a": 3.839}, "sites": [["Fe", "3c", 0, 0.5, 0.5], ["Rh", "1a", 0, 0, 0], ["N", "1b", 0.5, 0.5, 0.5]]}}, "notes_on_the_results": {"notes": ["In a separate calculation of its elastic constants at 0 K, a strain lowered the structure's energy, so it came out mechanically unstable. These values are for it undistorted.", "The relaxed crystal is itself among the listed phases, one from the Materials Project, and the Materials Project or the COD lists a sample in its space group."]}, "run_times": {"relaxation_and_ground_state": ["r²SCAN single point, 12 runs: from 4 s (5 atoms, 256 k-points, spin-polarised) to 18 s (10 atoms, 810 k-points, spin-polarised) on 4 vCPUs (AMD EPYC), summing to 1.7 min.", "r²SCAN single point, 2 runs (20 atoms, spin-polarised): 9 s (256 k-points, light settings) and 22 s (500 k-points) on 16 vCPUs (AMD EPYC).", "r²SCAN relaxation, 2 runs (5 atoms, 686 k-points, spin-polarised, 5 steps): 8 to 15 s each on 4 vCPUs (AMD EPYC).", "r²SCAN relaxation, 3 runs (spin-polarised): from 9 s (5 atoms, 1,458 k-points, 4 steps) to 17 s (20 atoms, 196 k-points, 7 steps) on 16 vCPUs (AMD EPYC), summing to 41 s.", "r²SCAN single point, 3 runs (spin-polarised, light settings): from 8 s (5 atoms, 864 k-points) to 21 s (10 atoms, 432 k-points) on 4 vCPUs (AMD EPYC), summing to 45 s.", "r²SCAN single point with band energies (5 atoms, 1,458 k-points, bands at 140 k-points, spin-polarised): 12 s on 4 vCPUs (AMD EPYC).", "Together these used 31 vCPU-minutes."]}}